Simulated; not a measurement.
{"formula": "CoP", "space_group": "Pnma", "property": "relaxed structure and ground state", "method": {"name": "B3LYP", "program": "dft", "in_general": "The crystal is relaxed with density functional theory in a plane-wave PAW code, using B3LYP, a hybrid functional that was fitted to molecules, with a fifth of exact exchange, with spin. DFT starts from a learned potential's guess (PET-MAD or PET-OMat) where that lies near the starting structure, and from the starting structure too where the guess goes far. A few collinear magnetic orders are tried wherever a moment survives, and the relaxation keeps the starting symmetry unless such an order lowers it. All this is at 0 K, for perfectly ordered crystals, without zero-point energy, spin–orbit coupling, a Hubbard U or long-range dispersion forces. Here r²SCAN relaxes each crystal first and searches its magnetic orders. B3LYP then relaxes it again on a coarser k-mesh, and its energy is corrected to the usual mesh by the change that r²SCAN shows between the two. In HSE06, where we tested it, that leaves an error of about 2 meV per atom in an insulator, and up to 20 in a metal. Where both functionals give a crystal no moments and a gap of over 0.15 eV, and r²SCAN shows that the coarser mesh displaces its structure, that is corrected in the same way.", "caveats": ["The hcp Co that was compared keeps the crystal's symmetry. In our tests in HSE06, a state of its d orbitals with lower symmetry lay up to 0.11 eV per atom below that, though still above fcc Co."]}, "notes": ["B3LYP began from r²SCAN's result, and ran on a coarser k-mesh. Its energy is corrected to the usual mesh by the change that r²SCAN shows between the two, which in a metal leaves it uncertain by 5 to 20 meV per atom.", "The hcp Co that was compared keeps the crystal's symmetry. In our tests in HSE06, a state of its d orbitals with lower symmetry lay up to 0.11 eV per atom below that, though still above fcc Co."], "caution": "Some of these results are doubtful; see the notes after them.", "values": {"volume_Å3_per_atom": 11.75, "density_g_per_cm3": 6.35, "formation_energy_eV_per_atom": -0.241, "band_gap_eV": 0.0, "magnetic_order": "ferromagnetic", "net_spin_moment_μB_per_formula_unit": 0.31, "largest_atomic_spin_moment_μB": 0.36}, "structure": {"cell": {"a": 5.112, "b": 3.288, "c": 5.595}, "sites": [["Co", "4c", -0.0074, 0.25, 0.2064], ["P", "4c", 0.1955, 0.25, 0.5806]], "relaxed_in": "B3LYP", "starting_structure": "a measured one from the Crystallography Open Database", "before_relaxation": {"space_group": "Pnma", "cell": {"a": 5.076, "b": 3.281, "c": 5.599}, "sites": [["Co", "4c", 0.005, 0.25, 0.2], ["P", "4c", 0.19, 0.25, 0.57]]}}, "measured": ["Measured at an unlisted temperature: a = 5.076 Å, b = 3.281 Å and c = 5.599 Å (Wyckoff, Crystal Structures, volume 1, 1963; COD 9008928). The relaxed volume is 0.8% larger. In the measured cell, the relaxed fractional coordinates put every atom within 0.08 Å of its measured place. One P atom's 2 nearest P in the measured crystal lie at a mean of 2.65 Å, and in the relaxed one the same atoms lie at a mean of 2.74 Å. Either the calculation or the measurement may be at fault, since published coordinates are often much less sure than the cell."], "notes_on_the_results": {"notes": ["Relaxed CoP: space group Pnma, 8 atoms in the primitive cell, 11.75 Å³ per atom, 6.35 g/cm³", "Neighbours: Co has 6 P at 2.21 to 2.40 Å and 4 Co (2 at 2.60 and 2 at 2.84 Å) [CoP₆ octahedron, angles 73 to 104°]. P has 6 Co at 2.21 to 2.40 Å.", "Formation energy: −0.241 eV per atom, from ferromagnetic fcc Co (space group Fm-3m; B3LYP puts this form 191 meV per atom lower than hcp Co) and black P (space group Cmce; measured enthalpies usually start from red P or else from white P, which lies higher).", "Magnetism: undecided, since B3LYP can't rank its best parallel and opposed orders. The results here are for the one that is ferromagnetic, with a net moment of 0.31 μB per formula unit (μ₀M = 0.152 T). The moments within atomic spheres, whose radii are about 0.4 of each atom's shortest bond and so grow with it, are Co 0.36 μB. r²SCAN searched the magnetic orders from 13 collinear starts, and its best with opposed spins was then relaxed in B3LYP too. In B3LYP that lies 11.3 meV per Co above parallel spins, give or take 40 on these k-meshes, which is too little to rank them. The order that can't be ranked against this one has a net moment. In r²SCAN itself, the best order with opposed spins lies 6.6 meV per Co above parallel spins.", "The d or f electrons can settle in several states. Started with a U on them, they end 29 meV per atom lower than from the usual start, before B3LYP moves any atom, and that state is given. The U itself isn't in the result. In a magnetic alloy or element, B3LYP has several states of the d orbitals, and one of lower symmetry may lie below this one. In our tests in HSE06 one did in four of eight such metals, by 0.04 to 0.21 eV per atom. Opposed spins can themselves lower the symmetry and reach such a state, so the difference between the two orders may be off by as much.", "r²SCAN had relaxed the crystal to 11.30 Å³ per atom.", "Band gap (B3LYP): none, so it is a metal."], "on_the_method": {"caveats": ["The U itself isn't in the result. In a magnetic alloy or element, B3LYP has several states of the d orbitals, and one of lower symmetry may lie below this one. In our tests in HSE06 one did in four of eight such metals, by 0.04 to 0.21 eV per atom. Opposed spins can themselves lower the symmetry and reach such a state, so the difference between the two orders may be off by as much."]}}, "run_times": {"this_calculation": ["r²SCAN single point, 19 runs: from 4 s (8 atoms, 160 k-points) to 67 s (16 atoms, 192 k-points, spin-polarised, light settings) on 4 vCPUs, summing to 5.8 min.", "r²SCAN single point, 5 runs (spin-polarised): from 5 s (16 atoms, 200 k-points, light settings) to 40 s (16 atoms, 504 k-points) on 16 vCPUs, summing to 1.7 min.", "r²SCAN single point (16 atoms, 192 k-points, spin-polarised, light settings): 3 s on one H100 GPU.", "r²SCAN relaxation, 2 runs (8 atoms, 400 k-points, 6 steps): 16 s and 29 s (spin-polarised) on 4 vCPUs (Intel Xeon 6975P-C).", "r²SCAN relaxation, 4 runs (16 atoms, spin-polarised): from 14 s (240 k-points, 6 steps) to 38 s (504 k-points, 4 steps) on 16 vCPUs (AMD EPYC), summing to 89 s.", "r²SCAN relaxation, 2 runs (16 atoms, spin-polarised): 4 s (200 k-points, 3 steps) and 4 s (504 k-points, 4 steps) on one H100 GPU.", "r²SCAN single point, 2 runs (8 atoms, 360 k-points, spin-polarised, light settings): 73 s to 1.7 min each on 4 vCPUs (Intel Xeon).", "B3LYP single point, 7 runs: from 65 s (8 atoms, 160 k-points) to 29 min (16 atoms, 80 k-points, spin-polarised) on 16 vCPUs, summing to 48 min.", "B3LYP relaxation, 3 runs: from 2.5 min (8 atoms, 160 k-points, 7 steps) to 34 min (16 atoms, 80 k-points, spin-polarised, 7 steps) on 16 vCPUs (AMD EPYC), summing to 41 min.", "Together these used 25 vCPU-hours and 11 s of an H100."]}}